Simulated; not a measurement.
{"formula": "Bi4SeS5", "space_group": "C2/m", "property": "lattice thermal conductivity", "of": {"temperature_K": 300}, "method": {"name": "the phonons' Boltzmann equation with three-phonon, four-phonon and isotope scattering, and wave-like tunnelling between branches, on forces from r²SCAN+rVV10", "program": "The DFT code, phono3py 4.13 and FourPhonon 1.3, with our own scripts for the force constants", "known_error": "In our tests near 300 K, some in PBEsol, crystals that were too anharmonic for this method or had imaginary modes came out at 0.3 to 4 times the measured value."}, "notes": ["The crystal is taken as perfectly ordered, and any mixing of its elements on one kind of site, as in a solid solution, would usually lower the conductivity, and greatly if their masses differ widely.", "An element's sites are numbered in the order in which the structure lists them.", "Wavevectors q are in the reciprocal axes of the conventional cell.", "The vibrations are calculated without spin–orbit coupling, which can shift them with such heavy atoms.", "The remaining notes are on the crystal's structure and ground state.", "The ground state's two gaps alone don't show whether spin–orbit coupling has inverted the bands.", "Without spin–orbit coupling, the gap in r²SCAN+rVV10 of a compound of Pb, Bi or Po can be far wider than the real one, as it is in PbTe and Bi₂Te₃.", "With spin–orbit coupling a gap in r²SCAN+rVV10 is usually too narrow, unless the bands are inverted, so it needn't be nearer the real one than the gap without."], "caution": "Some of these results are doubtful; see the notes after them.", "values": {"conductivity_W_per_m_K": null}, "structure": {"cell": {"a": 17.618, "b": 4.066, "c": 8.15, "beta": 105.84}, "sites": [["Bi", "4i", 0.1827, 0, 0.1146], ["Bi", "4i", 0.4844, 0, 0.7229], ["Se", "2a", 0, 0, 0], ["S", "2c", 0, 0, 0.5], ["S", "4i", 0.3377, 0, 0.1353], ["S", "4i", 0.3327, 0, 0.6524]], "relaxed_in": "r²SCAN+rVV10", "starting_structure": "a calculated one from the Alexandria database"}, "ground_state": {"method": "r²SCAN+rVV10", "program": "dft", "energy_above_hull_meV_per_atom": 102, "magnetic_order": "none"}, "notes_on_the_results": {"notes": ["The conductivity isn't settled, since at 300 K the calculated widths of its phonons are on average 18.9% of their frequencies, counting none as over 100%, and we trust this perturbation theory only up to 8%. Without four-phonon scattering, whose calculated rates are unsure once they are so high, the mean width would be 8.1%. The fitted force constants give no imaginary phonon.", "The solution itself came to 0.60 W/(m K), as a mean over directions. That and the figures below may be far off, and count as no values. In our tests, crystals that were too anharmonic mostly came out at 0.4 to 0.9 times their measured conductivities, but CuI at 4 times. The force constants were fitted to the forces in 142 randomly displaced supercells, with Born charges found by perturbation theory with r²SCAN.", "By direction, the solution came to 0.54 W/(m K) along a, 0.82 along b and 0.52 along c, and its principal values are 0.36, 0.63 and 0.82. The lowest lies 36° from the normal to a and b.", "The heat capacity is 1.41 MJ/(m³ K). In displacements as large as classical thermal motion's, the cubic forces are 22% of the harmonic ones. The strongest bonds set that figure, which says little of a loosely held atom. Over all the modes, most of which carry little heat, the phonons' widths are on average 18.9% of their frequencies, and would be 8.1% without four-phonon scattering. Four-phonon collisions make 31% of the scattering of those that carry the heat.", "Half of the heat is carried by phonons below 68 cm⁻¹, and nine tenths below 164, in a spectrum that reaches 302. Half is carried by free paths of over 1.2 nm, in modes that hold 5.4% of the heat capacity. Half is carried by phonons that are faster than 1.5 km/s, and half by those that live longer than 0.74 ps. These medians follow whichever modes still carry the heat, so more scattering can raise them. Those figures are of the mean over directions. In the worst one, half of the heat is carried by modes that hold 2.3% of the heat capacity, and the carriers' velocities have a median component that way of 0.82 km/s, and their lifetimes a median of 0.64 ps. In the best, those are 3.2%, 1.3 km/s and 0.87 ps.", "By frequency, in steps of 25 cm⁻¹ from zero, the shares of the heat are 31, 11, 12, 11, 18, 6, 3, 3 and 2%, with 4% above 225. By branch, counted from the lowest at each wavevector, the first 6 carry 12, 21, 4, 2, 2 and 1%, and the other 24 together 58%.", "These are the 8 modes with the largest shares of the heat on this mesh of 918 wavevectors, each with its number of equivalent wavevectors, its frequency, speed and lifetime, and their joint share: branch 2 at q = (0, 1/17, 1/9), ×4, 11 cm⁻¹, 1.8 km/s, 39 ps, 4.0%; branch 2 at q = (1/3, 0, 0), ×2, 10 cm⁻¹, 1.4 km/s, 48 ps, 2.5%; branch 1 at q = (0, 1/17, 0), ×2, 8 cm⁻¹, 1.6 km/s, 50 ps, 2.5%; branch 3 at q = (0, 0, 1/9), ×2, 12 cm⁻¹, 2.8 km/s, 9.4 ps, 1.3%; branch 1 at q = (0, 1/17, 1/9), ×4, 9 cm⁻¹, 1.4 km/s, 18 ps, 1.1%; branch 2 at q = (1/3, 1/17, −1/9), ×4, 18 cm⁻¹, 1.8 km/s, 9.7 ps, 1.1%; branch 2 at q = (1/3, 0, −1/9), ×2, 14 cm⁻¹, 1.9 km/s, 12 ps, 1.0%; branch 2 at q = (0, 0, 1/9), ×2, 10 cm⁻¹, 1.9 km/s, 14 ps, 0.9%. The modes nearest Γ also stand for the longer waves that the mesh misses, so their shares, and those of the lowest frequencies, depend on the mesh. The four-phonon rates are sampled at random, so the lifetime and share of a mode that is scattered mostly that way can be far off.", "It would be 50% higher without four-phonon scattering, the same with one isotope of each element, and 1% lower by relaxation times, which treat every collision as resisting the flow. Tunnelling between modes gives 53% of it, or 0.32 W/(m K), which is left out of the shares of the heat above. Our own correction for the longest sound waves, which phono3py's mesh samples poorly, gives 3% of the conductivity. In grains of 100 nm, whose walls scatter every phonon, it is 0.58 W/(m K), or 97% as much. Of the heat in those grains, tunnelling aside, half is carried below 75 cm⁻¹ and nine tenths below 168, and the lowest three branches carry 32%. With the bulk crystal's tunnelling, the conductivity within such a grain is 0.52 W/(m K) along a, 0.78 along b and 0.51 along c. Tunnelling isn't calculated again for the mean values without four-phonon scattering, with one isotope of each element and in grains, but is held at 0.32 W/(m K).", "By the fitted force constants, the lowest optical mode at Γ is 28 cm⁻¹, with 55% of its kinetic energy on S (50% on S1) and 41% on Bi (28% on Bi2 and 13% on Bi1); and the lowest mode of the waves that double the cell, at q = (1, 0, 1/2), is 10 cm⁻¹, with 66% of its kinetic energy on Bi (50% on Bi1 and 16% on Bi2) and 34% on S (16% on S1). Under 40 cm⁻¹ the fit can be off by tens of cm⁻¹, and can hide a weak instability.", "At 300 K its phonons are strongly damped. Heat then also shifts their frequencies, which is left out, and can change the value by a third or more.", "Its harmonic spectrum, by frozen waves, leaves it unsettled whether any mode is imaginary. The lowest came out at 9i cm⁻¹ at q = (1, 0, 1/2)."]}, "run_times": {"this_property": ["Drawing of randomly displaced supercells: 1 s on 4 vCPUs (Intel Xeon).", "r²SCAN+rVV10 single point, 146 runs: from 9 s (30 atoms, 2×2×2 k-mesh) to 59 s (50 atoms, 24 k-points) on 16 vCPUs (AMD EPYC), summing to 65 min.", "r²SCAN DFPT permittivity and Born charges with their ground state (10 atoms, 96 k-points, 1,024-point k-mesh for the density and further k-points of its own for the field's response): 3.9 min on 16 vCPUs (AMD EPYC).", "phono3py and FourPhonon, phonon Boltzmann transport with three-phonon scattering and randomly sampled four-phonon processes, after a fit of force constants to given forces (10 atoms, 918 three-phonon q-points): 3.7 min on 16 vCPUs (Intel Xeon).", "Together these used 19 vCPU-hours."]}}